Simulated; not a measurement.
{"formula": "V4GaSnN2", "space_group": "P-6m2", "property": "relaxed structure and formation energy", "method": {"name": "r²SCAN", "program": "dft", "known_error": "On magnetic metals in our tests, it missed measured formation enthalpies by 0.08 eV per atom and volumes by 2% on average. Its competing phases and elements may have used any of our builds. Put on one zero, their energies agreed within 0.13 meV per atom in nine of ten, but about one magnetic run in fifty ended in another state."}, "notes": ["A learned potential took the relaxation's first steps, and DFT finished it. No distortion of lower symmetry was looked for, except any that an order of spins or orbitals brings, so the crystal may be unstable against one.", "The values with spin–orbit coupling rest on a further run, with no atom moved and the spins started along c. All the others leave it out.", "The hull is built from a list of measured and predicted phases of these elements, in the same method. Most of those were relaxed by a learned potential and then loosely by DFT, which in a few left the potential's cell as it was.", "In our tests the cohesive energies of 22 transition metals missed by 0.4 eV per atom on average, and a compound carries its elements' errors in proportion.", "The states at the Fermi level are averaged over about 0.1 eV.", "A label such as V1 counts that element's sites, in the structure's order.", "The formation energy is relative to bcc V, α-Ga, grey Sn and N₂ molecules.", "Our list of phases has no other structure of this formula, so none was compared.", "r²SCAN can give a metal moments that are too large, or that the real one lacks, and can choose the wrong order."], "structure": {"cell": {"a": 3.06, "c": 12.647}, "sites": [["V", "2g", 0, 0, 0.3206], ["V", "2h", "1/3", "2/3", 0.1631], ["Ga", "1a", 0, 0, 0], ["Sn", "1d", "1/3", "2/3", 0.5], ["N", "2i", "2/3", "1/3", 0.2433]], "relaxed_in": "r²SCAN", "before_relaxation": {"source": "a calculated one from the Open Quantum Materials Database", "space_group": "P-6m2", "cell": {"a": 3.018, "c": 12.706}, "sites": [["V", "2g", 0, 0, 0.3212], ["V", "2h", "1/3", "2/3", 0.1627], ["Ga", "1a", 0, 0, 0], ["Sn", "1d", "1/3", "2/3", 0.5], ["N", "2i", "2/3", "1/3", 0.2432]]}}, "values": {"formation_energy_eV_per_atom": -0.756, "energy_above_hull_meV_per_atom": 89, "cohesive_energy_eV_per_atom": 5.05, "band_gap_eV": 0.0, "states_at_fermi_level_per_eV_per_atom": 0.51, "unenhanced_sommerfeld_coefficient_mJ_per_K2_per_mol_of_atoms": 1.19, "density_g_per_cm3": 6.8, "volume_Å3_per_atom": 12.82, "magnetic_order": "antiferromagnetic", "kind_of_order_is_decided_in_this_method": true, "net_moment_μB_per_formula_unit": 0.0, "formation_energy_with_spin_orbit_eV_per_atom": -0.756, "band_gap_with_spin_orbit_eV": 0.0, "states_at_fermi_level_with_spin_orbit_per_eV_per_atom": 0.51, "dimensions_of_bonding": 3, "is_polar": false, "nearest_neighbours_Å": {"V–N": 2.02, "V–Ga": 2.72, "V–Sn": 2.88}, "neighbours": {"V1": "3 N at 2.02 Å, 9 V (3 at 2.66 and 6 at 3.06 Å) and 3 Sn at 2.88 Å", "V2": "3 N at 2.04 Å, 9 V (3 at 2.66 and 6 at 3.06 Å) and 3 Ga at 2.72 Å", "Ga": "6 V at 2.72 Å and 6 Ga at 3.06 Å [anticuboctahedron]", "Sn": "6 V at 2.88 Å and 6 Sn at 3.06 Å [anticuboctahedron]", "N": "6 V (3 at 2.02 and 3 at 2.04 Å) [NV₆ octahedron, angles 82 to 99°]"}, "lowest_mixture_of_other_formulas": [{"formula": "V2N", "space_group": "P-31m", "share_of_atoms": 0.6, "formation_energy_eV_per_atom": -1.094, "structure_is_from": "the Materials Project"}, {"formula": "V2Ga5", "space_group": "P4/mbm", "share_of_atoms": 0.175, "formation_energy_eV_per_atom": -0.305, "structure_is_from": "the Materials Project"}, {"formula": "Sn", "share_of_atoms": 0.125}, {"formula": "VN", "space_group": "P-6m2", "share_of_atoms": 0.1, "formation_energy_eV_per_atom": -1.355, "structure_is_from": "the Materials Project"}], "energy_above_that_mixture_meV_per_atom": 89}, "notes_on_the_results": {"notes": ["Through its 3 N, each V shares edges with 3 V, and corners with 9 V (V–N–V 97 to 179°). That count leaves out Ga and Sn."]}, "run_times": {"relaxation_and_ground_state": ["The learned potential PET-OMat, first guess at the structure, which DFT may not use (8 atoms): 9 s on 4 vCPUs (AMD EPYC).", "r²SCAN single point (8 atoms, 128 k-points, spin-polarised): 1.8 min on 4 vCPUs (AMD EPYC).", "r²SCAN relaxation, 4 runs (spin-polarised): from 17 s (8 atoms, 432 k-points, 11 steps) to 37 s (16 atoms, 192 k-points, 7 steps) on 16 vCPUs (AMD EPYC), summing to 97 s.", "r²SCAN relaxation (8 atoms, 432 k-points, 5 steps): 15 s on 4 vCPUs (AMD EPYC).", "r²SCAN single point, 11 runs: from 8 s (8 atoms, 432 k-points, light settings) to 32 s (8 atoms, 1,024 k-points, spin-polarised) on 4 vCPUs (AMD EPYC), summing to 3.5 min.", "r²SCAN single point, 8 runs (16 atoms, spin-polarised): from 11 s (216 k-points, light settings) to 21 s (288 k-points, light settings) on 16 vCPUs (AMD EPYC), summing to 2.3 min.", "r²SCAN single point with band energies (16 atoms, 512 k-points, bands at 116 k-points, spin-polarised): 22 s on 16 vCPUs (AMD EPYC).", "r²SCAN single point with density of states (16 atoms, 200 k-points, 1,600-point k-mesh for the density of states, spin-polarised): 22 s on 16 vCPUs (AMD EPYC).", "r²SCAN+SOC single point with density of states (16 atoms, 200 k-points, 1,600-point k-mesh for the density of states): 53 s on 16 vCPUs (AMD EPYC).", "Together these used 1.9 vCPU-hours."]}}